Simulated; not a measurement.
{"series": "The residual resistivity of Al2Ca (C15) as it loses its order", "what_changes": "the long-range chemical order, and lastly the lattice", "about": "These values are gathered from the members' own records, and the series may have further members that aren't given here. A pair of members is compared in the methods that have both. The methods disagree on it if two put it in opposite orders, each by more than any stated margin, and it's otherwise too close to tell if one is within that margin. Signs are counted likewise. A percentage is null where the mean size is within the margin. Agreement between methods doesn't show that they're right.", "quantities": [{"quantity": "the residual resistivity, in µΩ·cm", "methods_and_checks": [{"for": ["an order of 0.76", "an order of 0.01"], "about": "The Kubo–Greenwood formula on plane-wave DFT in VASP, with our own extrapolation from an added scattering rate η to none, in three random supercells of about 200 sites, with their atoms at rest after relaxations by a learned potential and then PBEsol. The cells' scatter leaves a value unsure by several per cent or more, in all the methods alike, so close members' order is unsure. We didn't calculate whether a crystal would hold so much disorder. We compared about 680 of our results with about 3 defects for each 100 sites, in PBEsol, with the dilute limit by another method and program, which they needn't match exactly. In hosts with ample carriers, about 530 defects with no spin gave a median of 0.99 times that limit, with four fifths between 0.78 and 1.22 times, and all between 0.3 and 2.5. Another 70 weak scatterers, whose limit is under 5 µΩ·cm, gave 0.8 to 2.3 times, and 34 that were run with spin 0.2 to 1.9. In semimetals and other hosts with few carriers, 46 gave 0.1 to 3.3 times. That leaves out the cases that we call unresolved and ten whose guests lay in another place, and no larger amount was compared. The functionals share these errors, so their spread is no bound on them. This method narrowly passed its lab check on crystals. r²SCAN (or PBEsol, for three with moments) was off by a factor of 1.32 on average, where our limit for passing is 1.35, against the measured residual resistivities of 21 crystals with 2 to 26% of vacancies or solutes. It gave 0.6 to 1.3 times the measured value, but 3.5 times for one nitride whose perfect crystal is unstable. It put in the right order all ten pairs that differ only in amount, and whose measured values differ by over 20%. None had interstitials or exchanged atoms, and none was of NiAl, TiN, Ru, Mo, Rh or Ir."}, {"for": ["amorphous"], "about": "The Kubo–Greenwood formula on plane-wave DFT in VASP, with our own extrapolation from an added scattering rate η to none, in three glasses of about 140 atoms that a learned potential quenched, with their atoms at rest after relaxations by a learned potential and then PBEsol. The cells' scatter leaves a value unsure by several per cent or more, in all the methods alike, so close members' order is unsure. We haven't tested the size of the glass's cell, or the speed of its quench. This method missed its lab check on glasses. r²SCAN (or PBEsol, for one with moments) was off by a factor of 1.5 on average, where our limit for passing is 1.35, against the measured resistivities of 14 amorphous alloys of transition metals with Si, Al or N. It was too low for 12 of them, and sevenfold too low for the richest in Si. It also put two of Ti with Si in the wrong order, among three pairs that differ only in composition. All were of two elements, only one had N, and none had Cu, Ru, Rh, Ir, B, C, O or two transition metals."}], "members": [{"member": "an order of 0.76", "r²SCAN": 89.0, "PBEsol": 82.4, "LDA": 82.5}, {"member": "an order of 0.01", "note": "In the relaxation up to 89% of a cell's atoms on sites moved by over 0.6 Å, so the lattice has partly rebuilt itself, and the name says only how it began. A cell changed its shape by 7%, which a film's surroundings might not allow.", "r²SCAN": 172.0, "PBEsol": 149.0, "LDA": 149.0}, {"member": "amorphous", "r²SCAN": 188.0, "PBEsol": 164.0, "LDA": 164.0}], "agreement": {"margin": 2.0, "all methods": {"on_each_member's_sign": {"agree": 3, "disagree": 0}, "on_each_pair's_order": {"agree": 3, "disagree": 0}}, "PBEsol against r²SCAN": {"on_each_member's_sign": {"agree": 3, "disagree": 0}, "on_each_pair's_order": {"agree": 3, "disagree": 0}, "mean_difference": -17.9, "mean_absolute_difference_as_percent_of_the_mean_size": 11.9, "mean_absolute_difference_in_changes_between_members_as_percent_of_their_mean_size": 17.6}, "LDA against r²SCAN": {"on_each_member's_sign": {"agree": 3, "disagree": 0}, "on_each_pair's_order": {"agree": 3, "disagree": 0}, "mean_difference": -17.8, "mean_absolute_difference_as_percent_of_the_mean_size": 11.9, "mean_absolute_difference_in_changes_between_members_as_percent_of_their_mean_size": 17.7}}}]}